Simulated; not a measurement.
{"molecule": "RhCp(SMe2)", "what": "The cross section and rate for the ionisation of (cyclopentadienyl)(dimethyl sulfide)rhodium by electrons, with its polarisability, in the gas", "formula": "C7H11RhS", "ligands": {"Cp": "cyclopentadienyl", "SMe2": "dimethyl sulfide"}, "about": "Each species is calculated as one molecule in vacuum, in its lowest form found. Molecules are chosen to fill series, and some have never been made.", "series": ["The ions of MCp(SMe2), in the gas", "The ions of RhCpL (L neutral), in the gas"], "method": {"structure": "The lowest form found of the neutral, a triplet, from starts that the learned potential OrbMol-v2 proposed. It was relaxed in ωB97X-D3(BJ), in PySCF.", "cross_section": "The binary-encounter-Bethe (BEB) model of Kim and Rudd (Phys. Rev. A 50, 3954), a formula with no fitted constant, on the binding and kinetic energies of Hartree–Fock orbitals from PySCF 2.15.1. Those are in def2-TZVP. The level with the largest share (83%) of the orbital that ωB97X-D3(BJ)'s ion lacks is moved to ωB97M-V's vertical ionisation energy, as is any that lies above that, and the others keep Hartree–Fock's energies, which are often too deep. The rates depend strongly on those levels, so they're rougher than the peak. It's the total over all the ions that a collision gives, but leaves out excitation followed by autoionisation. Orbitals of like energies are listed together. Atoms beyond Ne have that basis uncontracted, and SBKJC core potentials, after Huo and Kim (Chem. Phys. Lett. 319, 576). Ionisation from those cores is left out.", "on_G₀W₀'s_levels": "The same sum, on ωB97X-D3(BJ)'s orbitals in that basis, with their binding energies from PySCF's G₀W₀ (density-fitted, by analytic continuation), and with no level moved. Each estimates a band of the photoelectron spectrum, without spin–orbit coupling, though beyond about 20 eV a real band often breaks up into satellites. Levels that DFT puts deeper than 40 eV only keep DFT's energies, and are marked so. A level's make-up is Löwdin's, in the free atoms' orbitals. Each spin has levels of its own, which only roughly stand for the ion's multiplets.", "dipole_and_polarisability": "ωB97M-V without its VV10 term, in PySCF, with all electrons in x2c-TZVPPall and diffuse functions. The polarisability is the electronic part alone, from the dipole in small static fields."}, "checks_against_measurements": ["On 1 measured peak cross section of a transition metal's compound, BEB on Hartree–Fock's levels is off by 0.30 Å² (2.0%), but that is too few to judge. BEB on G₀W₀'s levels is off by 9.7%.", "The rates, and the cross sections away from the peak, aren't checked.", "On 23 measured first photoelectron bands of transition metals' compounds (mostly closed shells), G₀W₀ is off by a mean of 0.25 eV (2.6%) and at most 0.7 eV, which passes the limit of 5% that was set beforehand. Their deeper levels aren't checked.", "On 16 measured polarisabilities (of hydrides, halides, three metallocenes and OsO4), ωB97M-V is off by a mean of 0.31 Å³ (3.6%), which passes the limit of 6% that was set beforehand, as do its trends. It had no case like this one, so this counts as unchecked."], "doubts": ["Some of these results are doubtful; see the notes after them."], "vertical_ionisation_energy_eV": {"ωB97M-V": 6.03, "PBE0-D3(BJ)": 6.01, "r²SCAN-D4": 6.01, "B2GP-PLYP-D3(BJ)": 5.95}, "Hartree–Fock_orbitals_[binding_eV,kinetic_eV,electrons]": [[6.6, 36.8, 1, "moved to the ionisation energy"], [6.9, 38.7, 1], [8.2, 40.6, 1], [8.4, 37.3, 1], [9.3, 60.8, 2], [9.5, 40.6, 1], [10.0, 66.6, 1], [10.5, 66.5, 1], [10.7, 70.6, 1], [10.9, 29.1, 1], [11.1, 61.9, 1], [11.9, 52.4, 1], [12.6, 56.1, 1], [13.1, 27.0, 1], [13.6, 35.8, 4], [13.7, 36.5, 1], [14.1, 29.3, 3], [14.4, 32.6, 3], [14.8, 37.8, 2], [15.9, 27.2, 2], [16.3, 26.2, 2], [17.1, 23.8, 4], [18.7, 26.4, 2], [19.5, 35.4, 4], [22.8, 25.5, 2], [25.5, 41.0, 4], [26.4, 34.0, 2], [29.8, 22.1, 2], [31.1, 38.1, 2], [60.9, 64.9, 3], [64.4, 64.9, 2], [65.8, 64.8, 1], [98.7, 43.2, 1], [101.9, 43.0, 1], [305.5, 435.9, 14]], "BEB_cross_section_Å²": {"8 eV": 0.548, "10 eV": 1.6, "12 eV": 3.1, "15 eV": 5.76, "20 eV": 11.1, "30 eV": 19.0, "50 eV": 25.5, "70 eV": 26.7, "100 eV": 25.9, "200 eV": 20.6, "500 eV": 12.1, "1000 eV": 7.32}, "its_peak": {"eV": 72, "Å²": 26.7}, "BEB_rate_coefficient_for_Maxwellian_electrons_m³_per_s": {"kT = 2 eV": {"value": 2e-15, "with_the_methods'_highest_and_lowest_ionisation_energies": [2e-15, 2.1e-15]}, "kT = 3 eV": {"value": 1e-14, "with_the_methods'_highest_and_lowest_ionisation_energies": [1e-14, 1e-14]}, "kT = 5 eV": {"value": 4.7e-14, "with_the_methods'_highest_and_lowest_ionisation_energies": [4.7e-14, 4.8e-14]}, "kT = 10 eV": {"value": 2e-13, "with_the_methods'_highest_and_lowest_ionisation_energies": [2e-13, 2.1e-13]}}, "on_G₀W₀'s_levels": {"G₀W₀_levels_[binding_eV,kinetic_eV,electrons,make-up]": [[6.1, 46.1, 1, "48% C 2p, 31% Rh 4d"], [6.3, 49.5, 1, "62% C 2p, 33% Rh 4d"], [6.9, 65.4, 2, "84% Rh 4d"], [7.5, 64.0, 1, "80% Rh 4d"], [7.7, 60.5, 1, "72% Rh 4d"], [7.8, 69.7, 1, "91% Rh 4d"], [8.1, 67.7, 1, "86% Rh 4d"], [8.6, 39.3, 2, "67% C 2p, 26% Rh 4d"], [9.2, 41.5, 1, "32% Rh 4d, 31% S 3p"], [9.8, 50.3, 1, "45% Rh 4d, 41% C 2p"], [10.0, 29.8, 1, "60% S 3p"], [10.5, 44.3, 1, "40% Rh 4d, 27% S 3p"], [12.1, 28.2, 1, "38% S 3p, 38% C 2p"], [12.3, 31.5, 1, "41% C 2p, 32% S 3p"], [12.6, 36.9, 4, "77% C 2p"], [13.1, 30.8, 3, "70% C 2p"], [13.2, 33.8, 4, "66% C 2p, 23% H 1s"], [13.3, 30.0, 1, "55% C 2p, 22% H 1s"], [14.7, 27.7, 2, "60% C 2p, 36% H 1s"], [15.1, 26.4, 2, "54% C 2p, 24% H 1s"], [15.7, 23.9, 4, "55% C 2p, 28% H 1s"], [17.0, 26.7, 2, "55% C 2p, 29% H 1s"], [17.4, 36.4, 4, "48% C 2p, 25% C 2s"], [20.1, 26.7, 2, "29% S 3s, 24% H 1s"], [21.9, 41.9, 4, "55% C 2s, 29% C 2p"], [23.2, 34.9, 2, "53% C 2s, 35% H 1s"], [25.5, 21.9, 2, "37% S 3s, 32% C 2s"], [26.3, 38.7, 2, "62% C 2s, 24% C 2p"], [54.4, 65.2, 3, "99% Rh 4p", "DFT's"], [55.5, 65.3, 2, "99% Rh 4p", "DFT's"], [56.6, 65.0, 1, "99% Rh 4p", "DFT's"], [88.5, 43.8, 2, "98% Rh 4s", "DFT's"], [279.7, 435.5, 14, "99% C 1s", "DFT's"]], "BEB_cross_section_Å²": {"8 eV": 0.831, "10 eV": 2.66, "12 eV": 4.8, "15 eV": 8.58, "20 eV": 15.2, "30 eV": 24.3, "50 eV": 31.1, "70 eV": 32.2, "100 eV": 30.9, "200 eV": 24.1, "500 eV": 14.0, "1000 eV": 8.47}, "its_peak": {"eV": 68, "Å²": 32.2}, "BEB_rate_coefficient_for_Maxwellian_electrons_m³_per_s": {"kT = 2 eV": 3.1e-15, "kT = 3 eV": 1.5e-14, "kT = 5 eV": 6.6e-14, "kT = 10 eV": 2.7e-13}, "agreement": "Its first level, at 6.09 eV, is 1% above ωB97M-V's vertical ionisation energy without its spin–orbit shift. Its peak is 20% above that on Hartree–Fock's levels, and its rate at kT = 3 eV is 49% above theirs."}, "in_ωB97M-V": {"dipole_moment_D": 3.57, "mean_polarisability_Å³": 21.0}, "atoms_in_ωB97X-D3(BJ)_Å": "Rh 0.000 0.000 0.000; C 1.103 0.445 -1.892; C -0.122 -0.205 -2.247; C -1.201 0.648 -1.870; C -0.647 1.824 -1.280; C 0.773 1.702 -1.295; H 2.108 0.077 -2.099; H -0.214 -1.167 -2.751; H -2.261 0.445 -2.026; H -1.209 2.679 -0.902; H 1.483 2.448 -0.938; C -1.629 -1.904 2.283; S -1.193 -0.185 1.980; C -2.827 0.476 1.637; H -0.695 -2.448 2.476; H -2.125 -2.338 1.404; H -2.282 -1.979 3.166; H -3.476 0.368 2.518; H -2.694 1.540 1.403; H -3.266 -0.030 0.766", "notes_on_the_results": {"doubts": ["The methods disagree on the spin of RhCp(SMe2): the singlet is lower in B2GP-PLYP-D3(BJ), by up to 0.13 eV. The relaxed RhCp(SMe2) is taken as the triplet in every method."]}, "run_times": ["ωB97X-D3(BJ) relaxations of a neutral species, with its vibrations, and its single points in four functionals and with spin–orbit coupling, and its ions at that structure, its Hartree–Fock orbitals and its dipole in small fields, in PySCF (20 atoms): 2,387 s on 8 vCPUs (AMD EPYC).", "ωB97X-D3(BJ) single points of a neutral and its cation, with the neutral's Hartree–Fock orbitals and G0W0 levels, in PySCF (20 atoms): 598 s on 8 vCPUs (AMD EPYC)."]}